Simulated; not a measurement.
{"formula": "NaLi2AsS4", "space_group": "I-42m", "property": "band gap", "method": {"name": "HSE06, without phonons or spin–orbit coupling, but for the values that name the coupling", "program": "dft", "known_error": "In our tests on 150 semiconductors to which it gave 1 to 4 eV, HSE06 missed the measured gap by 0.3 eV on average, and was up to about 1 eV too narrow in ionic ones."}, "notes": ["Coordinates of k are in the reciprocal axes of the conventional cell."], "values": {"band_gap_eV": 3.03, "gap_type": "direct", "valence_top_at": "zone-boundary point k = (0, 0, 1)", "conduction_bottom_at": "zone-boundary point k = (0, 0, 1)", "least_direct_gap_eV": 3.03, "band_gap_with_spin_orbit_eV": 3.03}, "structure": {"cell": {"a": 6.32, "c": 8.416}, "sites": [["Na", "2a", 0, 0, 0], ["Li", "4d", 0, 0.5, 0.25], ["As", "2b", 0, 0, 0.5], ["S", "8i", 0.201, 0.201, 0.3546]], "relaxed_in": "r²SCAN", "starting_structure": "a calculated one from the Alexandria database"}, "ground_state": {"method": "r²SCAN", "program": "dft", "energy_above_hull_meV_per_atom": 0, "band_gap_eV": 2.25, "magnetic_order": "none"}, "notes_on_the_results": {"notes": ["Spin–orbit coupling doesn't change the gap in r²SCAN on this structure, and so is taken not to change HSE06's."]}, "run_times": {"this_property": ["HSE06 single point with band energies (8 atoms, 75 k-points, bands at 4 k-points): 14 s on 16 vCPUs (Intel Xeon).", "r²SCAN+SOC single point with band energies (8 atoms, 75 k-points, with a search for the band edges over many further k-points): 7 s on 16 vCPUs (AMD EPYC).", "Together these used 5.6 vCPU-minutes.", "Of these, the runs added for a study of the band edges with spin–orbit coupling (methods run: r²SCAN+SOC) used 1.9 vCPU-minutes.", "A calculation may also rest on runs that weren't added for it."]}}